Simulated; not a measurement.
{"formula": "MnCo5Zn2", "space_group": "I4/mmm", "property": "altermagnetism and spin splitting", "method": {"name": "r²SCAN", "program": "dft", "known_error": "Its classing of a given order agreed with a second analysis for all 137 antiferromagnets in our tests, so it is as sure as the calculated order and structure."}, "notes": ["The remaining notes are on the crystal's structure and ground state.", "r²SCAN puts the magnetic metals Cr, Fe and Co too low in energy beside many of their compounds, so one that has been made can seem unstable, most of all where that element is among its competing phases.", "r²SCAN can give a metal moments that are too large, or that the real one lacks, and can choose the wrong order."], "structure": {"cell": {"a": 4.051, "c": 11.364}, "sites": [["Mn", "2a", 0, 0, 0], ["Co", "2b", 0, 0, 0.5], ["Co", "8g", 0, 0.5, 0.1199], ["Zn", "4e", 0, 0, 0.25]], "relaxed_in": "r²SCAN", "starting_structure": "a calculated one from the Alexandria database"}, "values": {"is_altermagnet": false, "largest_spin_moment_within_a_sphere_μB": 3.2}, "ground_state": {"method": "r²SCAN", "program": "dft", "energy_above_hull_meV_per_atom": 67, "magnetic_order": "antiferromagnetic"}, "notes_on_the_results": {"notes": ["In the calculated order, spins are parallel out to 2.86 Å, and opposed in all of the Co2–Co2 pairs at 2.96 Å and in none at 3.95 Å. An element's sites are numbered as they come in the structure. The real crystal's pattern can be another.", "It isn't an altermagnet, since a translation takes one spin's atoms to the other's, which makes the two spins' bands the same at every k-point. None of the orders that were searched is one."]}}